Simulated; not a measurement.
{"property": "adsorption energy", "adsorbate": "CH4", "adsorbate_name": "methane", "adsorbate_formula": "CH4", "surface": "bare tetragonal SrTiO₃(001), TiO₂-ended", "series": ["Adsorption of the hydrides of C, N, O and F on bare tetragonal SrTiO₃(001), TiO₂-ended, changing the element", "Adsorption of CH4 on bare TiO₂ and SrTiO₃, changing the form and face"], "definition": "The energy of the slab with one adsorbate, less those of the relaxed clean slab and the free adsorbate, so that a negative one means binding. It has no zero-point, thermal or spin–orbit term.", "method": "Plane-wave PAW DFT, with a dipole correction and Gaussian smearing of 0.01 eV, extrapolated to none. r²SCAN+rVV10 relaxed the slabs at a cutoff of 570 eV with a shifted 2×2 mesh. rev-vdW-DF2, RPBE-D3, HSE06-D3 and ωB97M-V are self-consistent single points on those structures, at 510 eV (570 for ωB97M-V). D3 is the dftd3 library's, with zero damping for RPBE and Becke–Johnson damping for HSE06. The free adsorbate is in a box, at Γ. The DFT code's cutoffs are the middle of a smooth edge, and its single points have its search for lower electronic states. The slab's runs have no spin, and that with the adsorbate was tested for a magnetic state.", "slab": "The slab was cut from the bulk crystal, with 5 planes, of which the lowest 2 are held. Its back is bare and relaxed. Its cell has 24 Ti, 64 O and 16 Sr, and one adsorbate on one side, which is 0.83 per nm².", "search": "The learned potential PET-MAD with D3 proposed poses from 80 starts and 48 further moves. DFT took a few steps in 10 trials, and went on to relax 4. The search was for the whole molecule, and didn't look for its reactions, whose products may lie much lower. Starts were put in contact, so a barrier may lie between the gas and a structure here.", "known_errors": "Against 25 measured energies of small molecules on bare MgO, TiO₂ and ZnO, r²SCAN+rVV10 passed our check. It missed them by 0.12 eV on average (20% of their mean), always binding too strongly, and changes between like cases by 0.08 eV (23%). The other methods' errors in the energies were 9% in rev-vdW-DF2, 17% in RPBE-D3, 24% in HSE06-D3 and 19% in ωB97M-V. In 76 adsorptions of molecules on silicon and, less often, its oxide and nitride, mostly weak ones, the mean differences from our values corrected to CCSD(T) were 8% (0.05 eV) for r²SCAN+rVV10, 10% for rev-vdW-DF2, 12% for ωB97M-V, 15% for RPBE-D3 and 17% for HSE06-D3. In 70 random cases, two searches that were at least as thorough as this one differed by over 0.05 eV in five (by up to 1.2 eV, or about 50%), and in a sixth only one of them found a minimum with the molecule whole. So a lower structure is missed in a few per cent or more. In 25 cases, 1.3 to 2 times the area moved the energy by 0.02 eV on average (1%), and 0.19 at most. In 27 cases on nine crystalline faces, a slab half as thick again moved it by 0.01 eV on average (1%) and 0.08 at most, but on rutile TiO₂(110) the thickness moved it by up to 0.3 eV (12%).", "notes": ["This slab is the plain cut of the crystal's low-temperature form, and leaves out any reconstruction of the real face."], "adsorption_energy_eV": {"r²SCAN+rVV10": -0.26, "rev-vdW-DF2": -0.19, "RPBE-D3": -0.2, "HSE06-D3": -0.29, "ωB97M-V": -0.26}, "agreement": "The 5 functionals agree on the sign. They span 0.10 eV, or 38% of r²SCAN+rVV10's value.", "in_r²SCAN+rVV10": {"geometry": {"about": "A bond here is a distance within 0.4 Å of the sum of two covalent radii, or 0.3 Å with H, and a partial one within about 0.7 Å.", "binding": "Its C is near enough to the surface's Ti for a long or partial bond.", "bonds_to_the_surface": {"adsorbate C (which had bonds to 4 H) to surface Ti (which had bonds to 5 O)": {"ang": [2.84], "bond_index_ICOBI": [0.07]}}, "height_of_its_lowest_C_over_the_outermost_O_and_Ti_ang": 2.79, "its_most_changed_bonds_free_and_adsorbed_ang": {"C–H": [[1.088, 1.094], [1.087, 1.093], [1.087, 1.087], [1.088, 1.088]]}, "largest_move_in_the_slab_but_for_H_ang": {"Ti": 0.03}, "shortest_distance_to_its_periodic_images_ang": 9.19}, "parts_of_the_energy_eV": {"straining_the_slab": 0.01, "straining_the_adsorbate": 0.01, "joining_the_two_in_those_shapes": -0.28}, "rVV10's_term_within_the_whole_eV": -0.12, "bader_charges_e": {"net_on_the_adsorbate's_atoms": 0.01, "at_its_closest_bonds_before_and_after": {"adsorbate C (which had bonds to 4 H)": [0.02, -0.04], "surface Ti (which had bonds to 5 O)": [2.29, 2.29]}}, "dipole_of_the_free_adsorbate_debye": 0.0, "shift_of_the_vacuum_level_on_adsorption_eV": -0.19, "vibrations": {"about": "Harmonic and unscaled. The slab is fixed. Modes against the surface are rough, and those under 100 cm⁻¹ aren't listed.", "free_per_cm": [3151, 3149, 3149, 3031, 1561, 1561, 1326, 1325, 1325], "adsorbed_per_cm": [3161, 3119, 3096, 2990, 1581, 1556, 1348, 1343, 1285, 280, 146, 110], "change_of_zero_point_energy_on_adsorption_eV": 0.04}, "structure": {"about": "In Å, from the slab's nearest atom, with z along the outward normal.", "cell_ang": [[11.005, 0.0, 0.0], [0.0, 11.005, 0.0], [0.0, 0.0, 25.0]], "adsorbate": ["C 0.33 0.01 2.82", "H 1.41 -0.06 2.93", "H -0.16 0.06 3.79", "H -0.05 -0.88 2.30", "H 0.08 0.94 2.29"], "nearest_atoms_of_the_slab": ["Ti 0.00 0.00 0.00", "O -1.25 -1.36 0.06", "O -1.23 1.39 0.05", "O 1.52 1.39 0.03", "O 1.51 -1.38 0.04", "Ti 2.76 2.76 -0.04", "Ti -2.75 -2.75 -0.03", "Ti -2.75 2.76 -0.03", "Ti 2.76 -2.75 -0.03", "O -1.23 -4.11 0.06"]}}, "orbital_levels_from_the_vacuum_eV": {"about": "A thin slab's edges differ from a thick crystal's, and may be those of either face. An empty level within 1.2 eV of the vacuum is left out.", "r²SCAN+rVV10": {"clean_slab_over_the_whole_zone": {"highest_filled": -5.5, "lowest_empty": -3.78}, "free_adsorbate": {"highest_filled": -9.78}, "clean_slab_on_the_mesh": {"highest_filled": -5.65, "lowest_empty": -3.76}, "with_the_adsorbate_on_the_mesh": {"highest_filled": -5.46, "lowest_empty": -3.57, "shares_of_those_on_the_adsorbate": [0.0, 0.0]}}, "HSE06": {"clean_slab_over_the_whole_zone": {"highest_filled": -6.16, "lowest_empty": -3.3}, "free_adsorbate": {"highest_filled": -10.58}, "clean_slab_on_the_mesh": {"highest_filled": -6.31, "lowest_empty": -3.28}, "with_the_adsorbate_on_the_mesh": {"highest_filled": -6.13, "lowest_empty": -3.09, "shares_of_those_on_the_adsorbate": [0.0, 0.0]}}}, "runs_below": "They are those on the slab with its adsorbate, and any that ran out of memory. The references' had like inputs, and are left out with their warnings. The first steps were stopped after six on purpose, which the DFT code can call a failure.", "run_times": ["search for poses with the learned potential PET-MAD-S 1.6.0 and D3 (109 atoms): 1,265 s on 16 vCPUs (AMD EPYC).", "r²SCAN+rVV10 first steps from several poses in the DFT code, 3 runs (109 atoms): 323 to 653 s each on 8 vCPUs (AMD EPYC).", "r²SCAN+rVV10 relaxation, 4 runs (109 atoms): 141 to 207 s each on 8 vCPUs (Intel Xeon).", "r²SCAN+rVV10 forces at displaced structures, for vibrations, in the DFT code (109 atoms): 1,791 s on 8 vCPUs (AMD EPYC).", "r²SCAN+rVV10 single point, 2 runs (109 atoms): 276 to 380 s each on 16 vCPUs (AMD EPYC).", "rev-vdW-DF2 and RPBE single points (109 atoms): 124 s on 8 vCPUs (Intel Xeon).", "run in the DFT code that needed more memory, 4 runs: 627 to 2,492 s each on 8 vCPUs (AMD EPYC, Intel Xeon).", "HSE06 single point (109 atoms): 706 s on 16 vCPUs (AMD EPYC).", "ωB97M-V single point (109 atoms): 2,643 s on 16 vCPUs (AMD EPYC)."]}